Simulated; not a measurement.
{"formula": "Na6CoCl8", "space_group": "R-3m", "property": "magnetic ordering temperature, exchange couplings and magnons", "method": {"name": "r²SCAN+U (U = 2.3 eV on Co) fit to collinear orders' energies, with a classical Monte Carlo", "program": "The DFT code and UppASD 6.0.2", "known_error": "On oxides and fluorides with a U it was mostly too low, and came within a quarter of the measured ordering temperature for 7 of 9 in our first test but only 1 of 11 in a second, where it gave 0.1 to 2 times the measured one, and it was far too high for a ferromagnetic iodide."}, "notes": ["These values belong to the calculated collinear order, which may well not be the real one, and another order would have others.", "The couplings are from the energies of collinear orders, with the relaxed crystal held. 13 runs were made, in cells of up to 60 atoms. The k-meshes have 8 to 18 points.", "The Curie–Weiss temperature is much rougher than an ordering temperature, and can have the wrong sign where couplings compete.", "A coupling's neighbours are the number of such pairs that an atom of its first site has, on average.", "With the same couplings, quantum spins S would have mean-field and Curie–Weiss temperatures (S + 1)/S times as large as these classical ones.", "With a U the couplings and magnons may still be too strong. Classical spins order too low, which can hide that in the temperature.", "The remaining notes are on the crystal's structure and ground state.", "In our tests on five chlorides and bromides, the gap in r²SCAN with a U was up to 1.5 eV too narrow.", "r²SCAN+U can choose the wrong magnetic order, or give one to a crystal that really has none.", "With a U, an order of the d orbitals can distort a crystal far more than it really does."], "caution": "Some of these results are doubtful; see the notes after them.", "structure": {"cell": {"a": 7.878, "c": 19.206}, "sites": [["Na", "9d", 0.5, 0, 0.5], ["Na", "9e", 0.5, 0, 0], ["Co", "3a", 0, 0, 0], ["Cl", "6c", 0, 0, 0.2499], ["Cl", "18h", 0.1497, 0.8503, 0.0745]], "relaxed_in": "r²SCAN+U (U = 2.3 eV on Co)", "starting_structure": "a calculated one, made by putting other elements into a structure from the Materials Project or the Crystallography Open Database and relaxing it with the learned potential PET-OMat"}, "values": {"neel_temperature_K": 0.28, "mean_field_temperature_K": 0.83, "curie_weiss_temperature_K": -2.5, "model_keeps_the_order": true, "magnon_bandwidth_meV": 0.28, "fastest_magnon_speed_km_per_s": 0.24, "mean_spins_with_what_they_induce_μB": {"Co": 3.0}, "chief_couplings": [{"pair": "Co–Co", "distance_Å": 7.85, "neighbours": 6, "spins": "67% opposed", "J_meV": -0.06}, {"pair": "Co–Co", "distance_Å": 7.88, "neighbours": 6, "spins": "67% opposed", "J_meV": -0.05}]}, "ground_state": {"method": "r²SCAN+U", "program": "dft", "energy_above_hull_meV_per_atom": 2, "magnetic_order": "antiferromagnetic", "kind_of_order_is_decided_in_this_method": false}, "notes_on_the_results": {"notes": ["They are fitted to E = −Σ J e·e over pairs of unit vectors, so a positive J favours parallel spins. There are 4 couplings, out to 7.9 Å, which take in those of longer bonds. The fit misses the energies by 0.00 meV per spin, where those energies span 0.43 meV per spin.", "All of one atom's couplings add up to: Co +0.21 meV. In such a sum each counts as positive where it favours this order. In the model, parallel spins lie 0.43 meV per spin above this order, with the structure held.", "Cooled in UppASD, the model ends in a spiral or canted state, under 0.01 meV per spin below this order. That gain is only 0.2% of the cooled state's energy. In that state the Co–Co pairs at 7.85 Å that are parallel in this order have a mean cosine of +0.81, and the Co–Co pairs at 7.85 Å that are opposed in this order have a mean cosine of −0.95. That is so near to this order that it counts as the same.", "In one direction its order has next to no stiffness, since its layers or chains are hardly coupled or since couplings cancel, and a lone layer or chain of such spins never quite orders. So the Monte Carlo's figure is only an estimate: the temperature at which the order spreads across the finite sample that was simulated, or across one of its layers. Whether and where the real crystal orders would depend on its anisotropy and on quantum fluctuations, which are left out. Couplings that oppose this order cancel 50% of those that favour it. The Monte Carlo's figure is sensitive to errors in that share.", "The magnons are from linear spin-wave theory without anisotropy. The long waves' speed in the slowest direction couldn't be settled.", "The remaining notes are on the crystal's structure and ground state.", "The crystal's structure is within 0.1 Å of space group Fm-3m.", "The crystal's relaxation began in space group Fm-3m with 15 atoms in the primitive cell, and didn't keep that symmetry.", "The magnetic order is undecided, since the lowest states are too close to rank with confidence. The spins lie 7.9 Å or more apart and hardly couple, so they would be paramagnetic at all but the lowest temperatures."]}, "run_times": {"this_property": ["r²SCAN+U single point, 13 runs (spin-polarised): from 15 s (30 atoms, 18 k-points) to 70 s (60 atoms, 8 k-points) on 16 vCPUs, summing to 6.7 min.", "UppASD, classical Heisenberg Monte Carlo temperature scan with the model's ground state and spin waves (2 spins and 12 couplings per cell, supercells of some thousands of spins): 24 s on 16 vCPUs (AMD EPYC).", "Together these used 1.9 vCPU-hours."]}}